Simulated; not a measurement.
{"formula": "BaGaAlH2", "space_group": "P3m1", "property": "relaxed structure and formation energy", "method": {"name": "r²SCAN", "program": "dft", "known_error": "On compounds other than oxides and halides in our tests, it missed measured formation enthalpies by 0.06 eV per atom and volumes by 1.6% on average. Its competing phases and elements may have used any of our builds. Put on one zero, their energies agreed within 0.13 meV per atom in nine of ten, but about one magnetic run in fifty ended in another state."}, "notes": ["A learned potential took the relaxation's first steps, and DFT finished it. No distortion of lower symmetry was looked for, except any that an order of spins or orbitals brings, so the crystal may be unstable against one.", "The hull is built from a list of measured and predicted phases of these elements, in the same method. Most of those were relaxed by a learned potential and then loosely by DFT, which in a few left the potential's cell as it was.", "The states at the Fermi level are averaged over about 0.1 eV.", "The formation energy leaves out zero-point energy, which matters with so much hydrogen.", "A label such as H1 counts that element's sites, in the structure's order.", "The formation energy is relative to bcc Ba, α-Ga, fcc Al and H₂ molecules.", "Our list of phases has no other structure of this formula, so none was compared."], "values": {"formation_energy_eV_per_atom": -0.505, "energy_above_hull_meV_per_atom": 0, "cohesive_energy_eV_per_atom": 3.13, "band_gap_eV": 0.0, "states_at_fermi_level_per_eV_per_atom": 0.04, "unenhanced_sommerfeld_coefficient_mJ_per_K2_per_mol_of_atoms": 0.11, "density_g_per_cm3": 4.36, "volume_Å3_per_atom": 17.98, "magnetic_order": "none", "dimensions_of_bonding": 3, "is_polar": true, "nearest_neighbours_Å": {"Ga–H": 1.67, "Al–H": 1.69, "Ba–H": 2.71}, "neighbours": {"Ba": "6 H at 2.71 Å, 3 Ga at 3.51 Å and 3 Al at 3.52 Å", "Ga": "1 H at 1.67 Å, 3 Al at 2.65 Å and 3 Ba at 3.51 Å", "Al": "1 H at 1.69 Å, 3 Ga at 2.65 Å and 3 Ba at 3.52 Å", "H1": "1 Ga at 1.67 Å and 3 Ba at 2.71 Å", "H2": "1 Al at 1.69 Å and 3 Ba at 2.71 Å"}, "lowest_mixture_of_other_formulas": [{"formula": "Ba2AlH7", "space_group": "C2/c", "share_of_atoms": 0.5, "formation_energy_eV_per_atom": -0.532, "structure_is_from": "the Materials Project"}, {"formula": "BaGa2Al2", "space_group": "I4/mmm", "share_of_atoms": 0.375, "formation_energy_eV_per_atom": -0.438, "structure_is_from": "the Materials Project"}, {"formula": "BaGa2H2", "space_group": "P-3m1", "share_of_atoms": 0.125, "formation_energy_eV_per_atom": -0.555, "structure_is_from": "the Materials Project"}], "energy_above_that_mixture_meV_per_atom": -6}, "structure": {"cell": {"a": 4.556, "c": 5.002}, "sites": [["Ba", "1a", 0, 0, 0], ["Ga", "1b", "1/3", "2/3", 0.4646], ["Al", "1c", "2/3", "1/3", 0.5335], ["H", "1b", "1/3", "2/3", 0.1306], ["H", "1c", "2/3", "1/3", 0.8716]], "relaxed_in": "r²SCAN", "before_relaxation": {"source": "a calculated one from the Open Quantum Materials Database", "space_group": "P3m1", "cell": {"a": 4.575, "c": 4.923}, "sites": [["Ba", "1a", 0, 0, 0], ["Ga", "1b", "1/3", "2/3", 0.4671], ["Al", "1c", "2/3", "1/3", 0.5326], ["H", "1b", "1/3", "2/3", 0.1223], ["H", "1c", "2/3", "1/3", 0.8801]]}}, "notes_on_the_results": {"notes": ["Through its 6 H, Ba shares edges with 6 Ba. That count leaves out Ga and Al.", "No moments survive from a start with parallel spins.", "It has no gap, as the valence and conduction bands overlap, by at least 0.40 eV."]}, "run_times": {"relaxation_and_ground_state": ["The learned potential PET-MAD, first guess at the structure, which DFT may not use (5 atoms): 12 s on 4 vCPUs (AMD EPYC).", "r²SCAN single point, 4 runs (5 atoms): from 3 s (448 k-points, light settings) to 9 s (5×5×5 k-mesh, spin-polarised) on 4 vCPUs, summing to 23 s.", "r²SCAN relaxation (5 atoms, 486 k-points, 6 steps): 7 s on 4 vCPUs (AMD EPYC).", "r²SCAN single point with band energies, 2 runs (5 atoms, 486 k-points): 4 s (bands at 8 k-points) and 8 s (bands at 329 k-points) on 4 vCPUs (AMD EPYC).", "r²SCAN single point with band energies (5 atoms, 486 k-points, bands at 885 k-points): 12 s on 16 vCPUs (Intel Xeon).", "Together these used 6.8 vCPU-minutes."]}}